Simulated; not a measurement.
{"formula": "Rb4KMg3F12", "space_group": "Im-3m", "property": "band gap", "method": {"name": "HSE06, without phonons or spin–orbit coupling", "program": "dft", "known_error": "In our tests HSE06 and r²SCAN disagreed on which magnets are half-metals, as on Co₂MnSi and Co₂FeSi, and we have no test of one spin's gap against measurement."}, "notes": ["HSE06 exaggerates a metal's splitting of the spins, and can make a half-metal of one that really has no such gap, or no moments.", "The calculation keeps the crystal's symmetry, so it could miss a gap that needs orbitals or charges to order, or atoms to pair.", "The remaining notes are on the crystal's structure and ground state.", "Without a U, r²SCAN can turn an insulating oxide or halide with moments into a metal.", "r²SCAN can give a metal moments that are too large, or that the real one lacks, and can choose the wrong order."], "caution": "The crystal's structure or ground state is in some doubt; see the notes after the results.", "values": {"band_gap_eV": 0.0, "gap_of_one_spin_eV": 9.41, "sizes_of_the_largest_moments_within_atomic_spheres_μB": {"F": 0.1}}, "structure": {"cell": {"a": 8.521}, "sites": [["Rb", "8c", 0.25, 0.25, 0.25], ["K", "2a", 0, 0, 0], ["Mg", "6b", 0, 0.5, 0.5], ["F", "12d", 0.25, 0, 0.5], ["F", "12e", 0.2817, 0, 0]], "relaxed_in": "r²SCAN", "starting_structure": "a calculated one from the Alexandria database"}, "ground_state": {"method": "r²SCAN", "program": "dft", "energy_above_hull_meV_per_atom": 74, "band_gap_eV": 0.0, "magnetic_order": "ferromagnetic", "kind_of_order_is_decided_in_this_method": false}, "notes_on_the_results": {"notes": ["It is a half-metal in HSE06: the majority spin has a gap of 9.41 eV, with the Fermi level about 0.4 eV above the gap's lower edge.", "In r²SCAN it is a half-metal too.", "The remaining notes are on the crystal's structure and ground state.", "The magnetic order is undecided, since the lowest states are too close to rank with confidence.", "The ground state's Fermi level lies less than 0.1 eV below a gap of about 7.8 eV, with 1 hole between them for every 20 atoms. A functional without exact exchange, or a high symmetry, can spread out a carrier that the real crystal traps."]}, "run_times": {"this_property": ["HSE06 single point with band energies (20 atoms, 4×4×4 k-mesh, bands at 1 k-point, spin-polarised): 57 s on 16 vCPUs (Intel Xeon)."]}}